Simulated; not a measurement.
{"formula": "Ca2Mo3O8", "space_group": "P-1", "property": "infrared spectrum", "method": {"name": "r²SCAN+U (U = 2.7 eV on Mo), from the harmonic vibrations at Γ and the Born charges, with those charges from Berry phases, and with the electronic permittivity in HSE06", "program": "dft", "known_error": "In our tests of r²SCAN on 200 measured infrared and Raman lines of 41 crystals, half of the frequencies were within 1.6% and nine in ten within 7%, soft ones worst, but no intensity was compared with a measurement; none of those tests was on a magnet."}, "notes": ["In our tests HSE06's electronic permittivity was 5% below the measured one in MnO, and 7 to 25% below PBEsol+U's in four oxides.", "By symmetry, the optical modes are 18Ag, seen in Raman spectra alone; and 18Au, seen in infrared spectra alone.", "Only a few kinds of bond are examined in naming a mode's motion, so it may also stretch others.", "The lines are at their harmonic, transverse frequencies. Stability away from Γ wasn't calculated. Intensities are areas, averaged over directions and for a mole of the formula as it's written. A relative one has the largest as 100, and is null where symmetry forbids the line. Only the main shares of the kinetic energy are given.", "The remaining notes are on the crystal's structure and ground state.", "The gap in r²SCAN+U may be too narrow, but a U on Mo or W can also open a gap in a crystal that is really a metal.", "r²SCAN+U can choose the wrong magnetic order, or give one to a crystal that really has none.", "With a U, an order of the d orbitals can distort a crystal far more than it really does."], "caution": "The crystal's structure or ground state is in some doubt; see the notes after the results.", "values": {"infrared_active_lines": 18, "strongest_line_cm-1": 436, "its_intensity_km_per_mol": 1950, "total_intensity_km_per_mol": 11695, "highest_polar_longitudinal_frequency_cm-1": 739, "lines": [{"frequency_cm-1": 131, "symmetry": "Au", "relative_intensity": 0, "raman_active": false, "kinetic_energy": "Mo 65%, Ca 19%, O 15%"}, {"frequency_cm-1": 136, "symmetry": "Ag", "relative_intensity": null, "raman_active": true, "kinetic_energy": "Mo 68%, Ca 18%"}, {"frequency_cm-1": 158, "symmetry": "Au", "relative_intensity": 5, "raman_active": false, "kinetic_energy": "Mo 81%"}, {"frequency_cm-1": 171, "symmetry": "Ag", "relative_intensity": null, "raman_active": true, "kinetic_energy": "Mo 86%"}, {"frequency_cm-1": 194, "symmetry": "Ag", "relative_intensity": null, "raman_active": true, "kinetic_energy": "Ca 64%, O 34%"}, {"frequency_cm-1": 194, "symmetry": "Au", "relative_intensity": 2, "raman_active": false, "kinetic_energy": "Ca 59%, Mo 28%"}, {"frequency_cm-1": 206, "symmetry": "Au", "relative_intensity": 2, "raman_active": false, "kinetic_energy": "Ca 52%, Mo 33%"}, {"frequency_cm-1": 212, "symmetry": "Ag", "relative_intensity": null, "raman_active": true, "kinetic_energy": "Ca 86%"}, {"frequency_cm-1": 219, "symmetry": "Au", "relative_intensity": 31, "raman_active": false, "kinetic_energy": "O 47%, Ca 39%"}, {"frequency_cm-1": 233, "symmetry": "Ag", "relative_intensity": null, "raman_active": true, "kinetic_energy": "O 53%, Ca 42%"}, {"frequency_cm-1": 238, "symmetry": "Au", "relative_intensity": 20, "raman_active": false, "kinetic_energy": "Mo 45%, O 45%"}, {"frequency_cm-1": 244, "symmetry": "Ag", "relative_intensity": null, "raman_active": true, "kinetic_energy": "Ca 53%, O 43%"}, {"frequency_cm-1": 264, "symmetry": "Au", "relative_intensity": 41, "raman_active": false, "kinetic_energy": "O 42%, Ca 38%, Mo 19%"}, {"frequency_cm-1": 286, "symmetry": "Ag", "relative_intensity": null, "raman_active": true, "kinetic_energy": "O 63%, Ca 24%"}, {"frequency_cm-1": 300, "symmetry": "Au", "relative_intensity": 33, "raman_active": false, "kinetic_energy": "O 82%"}, {"frequency_cm-1": 342, "symmetry": "Ag", "relative_intensity": null, "raman_active": true, "kinetic_energy": "Mo 72%, O 20%"}, {"frequency_cm-1": 349, "symmetry": "Au", "relative_intensity": 38, "raman_active": false, "kinetic_energy": "O 48%, Mo 40%"}, {"frequency_cm-1": 373, "symmetry": "Ag", "relative_intensity": null, "raman_active": true, "kinetic_energy": "O 95%", "motion": "stretches Mo–O"}, {"frequency_cm-1": 382, "symmetry": "Ag", "relative_intensity": null, "raman_active": true, "kinetic_energy": "O 93%"}, {"frequency_cm-1": 394, "symmetry": "Au", "relative_intensity": 41, "raman_active": false, "kinetic_energy": "O 93%", "motion": "stretches Mo–O"}, {"frequency_cm-1": 417, "symmetry": "Au", "relative_intensity": 64, "raman_active": false, "kinetic_energy": "O 82%, Mo 18%", "motion": "stretches Mo–O"}, {"frequency_cm-1": 435, "symmetry": "Ag", "relative_intensity": null, "raman_active": true, "kinetic_energy": "O 91%", "motion": "stretches Mo–O"}, {"frequency_cm-1": 436, "symmetry": "Au", "relative_intensity": 100, "raman_active": false, "kinetic_energy": "O 88%", "motion": "stretches Mo–O"}, {"frequency_cm-1": 445, "symmetry": "Ag", "relative_intensity": null, "raman_active": true, "kinetic_energy": "O 98%", "motion": "stretches Mo–O"}, {"frequency_cm-1": 458, "symmetry": "Au", "relative_intensity": 58, "raman_active": false, "kinetic_energy": "O 95%", "motion": "stretches Mo–O"}, {"frequency_cm-1": 478, "symmetry": "Ag", "relative_intensity": null, "raman_active": true, "kinetic_energy": "O 97%", "motion": "stretches Mo–O"}, {"frequency_cm-1": 492, "symmetry": "Au", "relative_intensity": 22, "raman_active": false, "kinetic_energy": "O 88%", "motion": "stretches Mo–O"}, {"frequency_cm-1": 503, "symmetry": "Au", "relative_intensity": 58, "raman_active": false, "kinetic_energy": "O 85%", "motion": "stretches Mo–O"}, {"frequency_cm-1": 524, "symmetry": "Ag", "relative_intensity": null, "raman_active": true, "kinetic_energy": "O 95%", "motion": "stretches Mo–O"}, {"frequency_cm-1": 527, "symmetry": "Au", "relative_intensity": 22, "raman_active": false, "kinetic_energy": "O 90%", "motion": "stretches Mo–O"}, {"frequency_cm-1": 534, "symmetry": "Ag", "relative_intensity": null, "raman_active": true, "kinetic_energy": "O 95%", "motion": "stretches Mo–O"}, {"frequency_cm-1": 553, "symmetry": "Au", "relative_intensity": 38, "raman_active": false, "kinetic_energy": "O 87%", "motion": "stretches Mo–O"}, {"frequency_cm-1": 561, "symmetry": "Ag", "relative_intensity": null, "raman_active": true, "kinetic_energy": "O 94%", "motion": "stretches Mo–O"}, {"frequency_cm-1": 646, "symmetry": "Ag", "relative_intensity": null, "raman_active": true, "kinetic_energy": "O 99%", "motion": "stretches Mo–O"}, {"frequency_cm-1": 660, "symmetry": "Ag", "relative_intensity": null, "raman_active": true, "kinetic_energy": "O 97%", "motion": "stretches Mo–O"}, {"frequency_cm-1": 663, "symmetry": "Au", "relative_intensity": 25, "raman_active": false, "kinetic_energy": "O 94%", "motion": "stretches Mo–O"}]}, "structure": {"cell": {"a": 5.213, "b": 6.393, "c": 6.441, "alpha": 119.61, "beta": 107.75, "gamma": 90.31}, "sites": [["Ca", "2i", 0.1584, 0.7231, 0.4442], ["Mo", "1a", 0, 0, 0], ["Mo", "2i", 0.4926, 0.2627, 0.0075], ["O", "2i", 0.0988, 0.1048, 0.7779], ["O", "2i", 0.0991, 0.6765, 0.7897], ["O", "2i", 0.424, 0.0933, 0.2051], ["O", "2i", 0.438, 0.5913, 0.202]], "relaxed_in": "r²SCAN+U (U = 2.7 eV on Mo)", "starting_structure": "a calculated one from the Open Quantum Materials Database"}, "ground_state": {"method": "r²SCAN+U", "program": "dft", "energy_above_hull_meV_per_atom": 46, "magnetic_order": "ferrimagnetic", "kind_of_order_is_decided_in_this_method": false}, "notes_on_the_results": {"notes": ["The Born charges, as means over directions and each element's atoms, are 2.60 for Ca, 4.37 for Mo and −2.29 for O. A line's dipole needn't follow from the mean Born charges, since their principal values run from 2.15 to 3.35 for Ca, from 2.08 to 6.75 for Mo and from −3.55 to −0.99 for O.", "The remaining notes are on the crystal's structure and ground state.", "The crystal's relaxation began in space group Cm with 13 atoms in the primitive cell, and didn't keep that symmetry.", "Learned potentials relaxed some other structures of this formula and put them higher, and DFT didn't calculate them, so one may still be lower.", "The magnetic order is undecided, since the lowest states are too close to rank with confidence.", "A U works against bonds between atoms of Mo or W, and favours moments in their place. In this crystal, atoms of Mo or W have moments, and their polyhedra share edges or faces. Not all such neighbours really bond. But if these do, their moments, their couplings and the gap may be false, and a form with shorter bonds may be more stable. An oxide may also seem much more stable than it is: of 36 with such moments, the U lowered the energy above the hull in 28, and by over 100 meV per atom in 11."]}, "run_times": {"this_property": ["r²SCAN+U finite-difference Γ-point phonons with their ground state (13 atoms, 100 k-points, spin-polarised): 5.6 min on 16 vCPUs (AMD EPYC).", "r²SCAN+U single point with Berry-phase polarisation, 40 runs (13 atoms, 150 k-points, spin-polarised): 46 to 70 s each on 16 vCPUs (AMD EPYC), summing to 40 min.", "HSE06 single point (13 atoms, 36 k-points, spin-polarised): 3.1 min on 16 vCPUs (AMD EPYC).", "HSE06 DFPT permittivity and Born charges with their ground state (13 atoms, 36 k-points, further k-points of its own for the field's response, spin-polarised): 4.1 min on 32 vCPUs (AMD EPYC).", "Together these used 15 vCPU-hours."]}}